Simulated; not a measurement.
{"material": "MoSiGeN₄ (N–Si–N–Mo–N–Ge–N from the bottom) on MoSiGeN₄ (N–Ge–N–Mo–N–Si–N from the bottom), antiparallel", "series": ["One layer on MoSiGeN₄ (N–Ge–N–Mo–N–Si–N from the bottom), antiparallel, on a common lattice: the upper layer changes", "MoSiGeN₄ (N–Si–N–Mo–N–Ge–N from the bottom) on one layer, antiparallel, on a common lattice: the lower layer changes", "Bilayers of one compound, of MoSi₂N₄'s type, with a centre of inversion: the compound changes"], "method": "Plane-wave PAW DFT in VASP, with static nuclei and a dipole correction, for a free-standing stack. It's relaxed in r²SCAN+rVV10 at 550 eV and 15×15 k-points, and again in each of rev-vdW-DF2, optB86b-vdW and LDA, on that method's own lattice. The lattice is the lone layer's. HSE06-D3(BJ) gives single points on the r²SCAN+rVV10 structures, at 450 eV and 6×6 k-points. Levels are generalised Kohn–Sham ones, on the mesh and the lines of symmetry, or for HSE06 on its mesh and at the main method's edges and valleys. Spin–orbit coupling is left out unless it's named, and starts with spin were tried in r²SCAN+rVV10. Each layer's type of structure is assumed, and it may never have been made in that form. The whole upper layer is shifted along the cell's long diagonal, and at each shift only its mean place in the plane is held. Each stacking keeps its symmetry, which in the hollows is threefold. Barriers and stresses are read from a Fourier series through those energies and slopes. Real bilayers switch by moving their walls, so the barrier gives no coercive field. The FFT grids are set by hand, so that compared runs share them, and VASP warns wherever one is under its accurate size.", "definitions": "In the eclipsed stacking the facing anions lie over each other, and the hollow ones are a third and two thirds of the cell's long diagonal from it. A stacking's letters are its planes' sites from the bottom, with capitals for the anions and a space between layers. Two layers are parallel if the sites run the same way from the first plane of each to its second. The binding energy is against the layers alone on the same lattice, per area of one interface, and a spacing is between the facing planes of atoms.", "known_errors": ["Against measurements, r²SCAN+rVV10's mean absolute error, as a share of their mean, is 16% for the steps of BN's and four dichalcogenides' parallel stacks of 2 to 6 layers (chiefly Wang et al., arXiv:2108.07659, and Cao et al., arXiv:2407.20303; 14 values, mostly too low; 18% in changes between like cases, with 13 of 16 the right way; mark met); 2.8% for a BN bilayer's steps up to 1.7 GPa (arXiv:2609.30491; 5 values, mostly too high; 13% in changes between like cases, with 10 of 10 the right way; mark met); 6% for the splittings at K between the layers of WSe₂ (2 values; 36% in changes between like cases, with 1 of 1 the right way; mark met); 7% for bilayers' shear modes (10 values, mostly too low; 29% in changes between like cases, with 4 of 4 the right way; mark met); 6% for their breathing modes (7 values, mostly too low; 48% in changes between like cases, with 5 of 5 the right way; mark met); 51% for a shear wall's width in WS₂ (Weston et al., arXiv:1911.12664, who don't define it; 1 value, too high; mark missed); 0.3% for hexagonal layers' lattice constants, against their bulk crystals' (11 values, mostly too high; 2.2% in changes between like cases, with 53 of 53 the right way; mark met); 1.6% for the distances between layers' middles, against their bulk crystals' (13 values, mostly too high; 3.4% in changes between like cases, with 67 of 67 the right way; mark met). The marks are our own, and were set beforehand.", "Barriers and binding energies weren't checked against measurements. In an early sample of these bilayers, the bridge's energy differs from the RPA's by 6% (40 cases, and 30% at worst) in r²SCAN+rVV10, and by 77% (40 cases, mostly above, and 124% at worst) in HSE06-D3(BJ). Neither the RPA nor HSE06-D3(BJ) has its own spacings, on which that energy depends steeply.", "The LDA has no long-range dispersion. Its binding energies in an early sample of bilayers differ from r²SCAN+rVV10's by 34% (144 cases, mostly below, and 50% at worst).", "In an early sample, Quantum ESPRESSO differs from VASP by 7% (47 cases, mostly below, and at worst −9.9 against +1.9 mV) in the step, and 11% (56 cases, mostly below, and 18% at worst) in the bridge's energy. Each such percentage is the sum of the differences' sizes over the sum of the values'. A later case can differ by more than the sample's worst.", "A Janus layer's own step differs between the codes through Quantum ESPRESSO's potentials, which were made for PBE. In one MoSSe layer its step is 11% under VASP's with PseudoDojo's and 5% over with SG15's, while harder potentials move VASP's by under 2%.", "Band edges and gaps weren't checked against measurements. These methods' gaps, HSE06's included, are usually under a free layer's quasiparticle gap."], "layers_from_the_bottom": [{"layer": "MoSiGeN₄ (N–Ge–N–Mo–N–Si–N from the bottom)", "structure": "of MoSi₂N₄'s type", "r²SCAN+rVV10": {"own_lattice_constant_A": 2.942, "strain_percent": 0.0, "size_of_its_own_step_V": 0.527}}, {"layer": "MoSiGeN₄ (N–Si–N–Mo–N–Ge–N from the bottom)", "structure": "of MoSi₂N₄'s type", "r²SCAN+rVV10": {"own_lattice_constant_A": 2.942, "strain_percent": 0.0, "size_of_its_own_step_V": 0.527}}], "symmetry": "The pair has a centre of inversion at every shift, so no stacking has a dipole, and it isn't a sliding ferroelectric.", "lattice_constant_A": {"r²SCAN+rVV10": 2.942, "rev-vdW-DF2": 2.955, "optB86b-vdW": 2.953, "LDA": 2.927}, "binding_energy_in_the_lower_hollow_meV_per_A2": {"r²SCAN+rVV10": 29.87, "LDA": 13.32}, "stackings": {"first hollow": {"sites": "AbBcBbA BaAcAaB", "spacing_A": {"r²SCAN+rVV10": 2.864, "rev-vdW-DF2": 2.854, "optB86b-vdW": 2.847, "LDA": 2.797}, "upward_force_left_on_the_upper_layer_eV_per_A_per_cell": {"HSE06-D3(BJ)": -0.089}, "shear_mode_of_rigid_layers_per_cm": {"r²SCAN+rVV10": 24.9, "rev-vdW-DF2": 24.4, "optB86b-vdW": 24.5, "LDA": 26.0}, "breathing_mode_of_rigid_layers_per_cm": {"r²SCAN+rVV10": 33.2, "rev-vdW-DF2": 31.7, "optB86b-vdW": 31.9, "LDA": 30.2}, "gap_eV": {"r²SCAN+rVV10": 1.435, "rev-vdW-DF2": 1.314, "rev-vdW-DF2 with spin–orbit coupling": 1.311, "optB86b-vdW": 1.319, "LDA": 1.296, "HSE06": 1.848}, "valence_and_conduction_edges_against_the_vacuum_above_eV": {"r²SCAN+rVV10": [-5.77, -4.335], "rev-vdW-DF2": [-5.902, -4.588], "rev-vdW-DF2 with spin–orbit coupling": [-5.903, -4.592], "optB86b-vdW": [-5.86, -4.541], "LDA": [-5.853, -4.557], "HSE06": [-6.143, -4.295]}, "their_places": {"r²SCAN+rVV10": ["Γ, with 50% and 50% on the layers from the bottom", "K, with 50% and 50% on the layers from the bottom"], "rev-vdW-DF2 with spin–orbit coupling": ["Γ, with 50% and 50% on the layers from the bottom", "K, with 50% and 50% on the layers from the bottom"], "HSE06": ["Γ, with 50% and 50% on the layers from the bottom", "K, with 50% and 50% on the layers from the bottom"]}}, "second hollow": {"sites": "AbBcBbA CbBaBbC", "energy_over_the_first_hollow_meV_per_cell": {"r²SCAN+rVV10": 49.41, "rev-vdW-DF2": 47.96, "optB86b-vdW": 47.77, "LDA": 50.28, "HSE06-D3(BJ)": 71.21}, "spacing_A": {"r²SCAN+rVV10": 3.126, "rev-vdW-DF2": 3.136, "optB86b-vdW": 3.124, "LDA": 3.195}, "upward_force_left_on_the_upper_layer_eV_per_A_per_cell": {"HSE06-D3(BJ)": -0.054}, "shear_mode_of_rigid_layers_per_cm": {"r²SCAN+rVV10": 8.8, "rev-vdW-DF2": 8.0, "optB86b-vdW": 8.3, "LDA": 5.7}, "breathing_mode_of_rigid_layers_per_cm": {"r²SCAN+rVV10": 28.8, "rev-vdW-DF2": 27.4, "optB86b-vdW": 27.9, "LDA": 21.3}, "gap_eV": {"r²SCAN+rVV10": 1.45, "rev-vdW-DF2": 1.332, "rev-vdW-DF2 with spin–orbit coupling": 1.329, "optB86b-vdW": 1.338, "LDA": 1.32, "HSE06": 1.862}, "valence_and_conduction_edges_against_the_vacuum_above_eV": {"r²SCAN+rVV10": [-5.785, -4.335], "rev-vdW-DF2": [-5.919, -4.587], "rev-vdW-DF2 with spin–orbit coupling": [-5.92, -4.591], "optB86b-vdW": [-5.877, -4.54], "LDA": [-5.877, -4.557], "HSE06": [-6.157, -4.295]}, "their_places": {"r²SCAN+rVV10": ["Γ, with 50% and 50% on the layers from the bottom", "K, with 50% and 50% on the layers from the bottom"], "rev-vdW-DF2 with spin–orbit coupling": ["Γ, with 50% and 50% on the layers from the bottom", "K, with 50% and 50% on the layers from the bottom"], "HSE06": ["Γ, with 50% and 50% on the layers from the bottom", "K, with 50% and 50% on the layers from the bottom"]}}, "bridge": {"sites": "midway between the hollows", "energy_over_the_first_hollow_meV_per_cell": {"r²SCAN+rVV10": 40.76, "LDA": 40.65, "HSE06-D3(BJ)": 60.3}, "spacing_A": {"r²SCAN+rVV10": 3.102, "LDA": 3.108}, "upward_force_left_on_the_upper_layer_eV_per_A_per_cell": {"HSE06-D3(BJ)": -0.068}}, "eclipsed": {"sites": "AbBcBbA AcCbCcA", "energy_over_the_first_hollow_meV_per_cell": {"r²SCAN+rVV10": 92.31, "rev-vdW-DF2": 84.97, "optB86b-vdW": 86.44, "LDA": 73.37, "HSE06-D3(BJ)": 127.03}, "spacing_A": {"r²SCAN+rVV10": 3.485, "rev-vdW-DF2": 3.489, "optB86b-vdW": 3.471, "LDA": 3.637}, "upward_force_left_on_the_upper_layer_eV_per_A_per_cell": {"HSE06-D3(BJ)": -0.053}}}, "sliding_between_the_hollows": {"methods_agree_on_the_lower_hollow": "yes", "barrier_from_the_lower_hollow_meV_per_cell": {"r²SCAN+rVV10": 49.94, "LDA": 50.48}, "barrier_from_the_lower_hollow_meV_per_A2": {"r²SCAN+rVV10": 6.661, "LDA": 6.802}, "barrier_from_the_higher_hollow_meV_per_cell": {"r²SCAN+rVV10": 0.53, "LDA": 0.2}, "largest_shear_stress_out_of_the_lower_hollow_MPa": {"r²SCAN+rVV10": 1366.0, "rev-vdW-DF2": 1292.0, "optB86b-vdW": 1301.0, "LDA": 1406.0}}, "r²SCAN+rVV10_along_the_long_diagonal": {"shift_from_the_eclipsed_stacking_A": [0.0, 0.849, 1.699, 2.123, 2.548, 2.973, 3.397, 4.247], "energy_meV_per_cell": [92.31, 61.12, 0.0, 17.2, 40.76, 49.65, 49.41, 70.53], "spacing_A": [3.485, 3.22, 2.864, 2.951, 3.102, 3.129, 3.126, 3.299]}, "r²SCAN+rVV10_structure_in_the_first_hollow": {"cell_A": [[2.548, -1.4711, 0.0], [2.548, 1.4711, 0.0], [0.0, 0.0, 32.0]], "fractional_positions": {"N": "0.0000 0.0000 0.2319; 0.3333 0.3333 0.3094; 0.3333 0.3333 0.3863; 0.0000 0.0000 0.4552; 0.3333 0.3333 0.5448; 0.0000 0.0000 0.6137; 0.0000 0.0000 0.6906; 0.3333 0.3333 0.7681", "Ge": "0.3333 0.3333 0.2516; 0.0000 0.0000 0.7484", "Mo": "0.6667 0.6667 0.3478; 0.6667 0.6667 0.6522", "Si": "0.3333 0.3333 0.4405; 0.0000 0.0000 0.5595"}}, "run_times": ["r²SCAN+rVV10 relaxation in VASP, 7 runs (7 to 14 atoms): 151 to 3,699 s each on 16 vCPUs (AMD EPYC).", "r²SCAN+rVV10 relaxation in VASP, 7 runs (14 atoms): 570 to 2,020 s each on 32 vCPUs (AMD EPYC, Intel Xeon).", "r²SCAN+rVV10 single point and bands in VASP, 2 runs (14 atoms): 266 to 298 s each on 32 vCPUs (AMD EPYC, Intel Xeon).", "r²SCAN+rVV10 single points in VASP, 2 runs (14 atoms): 1,378 to 1,638 s each on 16 vCPUs (AMD EPYC).", "rev-vdW-DF2 relaxation in VASP, 2 runs (7 atoms): 205 to 372 s each on 8 vCPUs (AMD EPYC).", "rev-vdW-DF2 relaxation in VASP, 8 runs (14 atoms): 321 to 944 s each on 16 vCPUs (AMD EPYC, Intel Xeon).", "rev-vdW-DF2 single point and bands in VASP, 2 runs (14 atoms): 149 to 168 s each on 32 vCPUs (AMD EPYC, Intel Xeon).", "rev-vdW-DF2 single point and bands with spin–orbit coupling in VASP, 2 runs (14 atoms): 864 to 908 s each on 32 vCPUs (AMD EPYC).", "rev-vdW-DF2 single points in VASP, 2 runs (14 atoms): 541 to 755 s each on 16 vCPUs (AMD EPYC, Intel Xeon).", "optB86b-vdW relaxation in VASP, 2 runs (7 atoms): 205 to 383 s each on 8 vCPUs (AMD EPYC).", "optB86b-vdW relaxation in VASP, 8 runs (14 atoms): 439 to 1,283 s each on 16 vCPUs (AMD EPYC, Intel Xeon).", "optB86b-vdW single point and bands in VASP, 2 runs (14 atoms): 175 to 196 s each on 32 vCPUs (AMD EPYC).", "optB86b-vdW single points in VASP, 2 runs (14 atoms): 667 to 694 s each on 16 vCPUs (AMD EPYC, Intel Xeon).", "LDA relaxation in VASP, 2 runs (7 atoms): 58 to 186 s each on 8 vCPUs (Intel Xeon).", "LDA relaxation in VASP, 8 runs (14 atoms): 343 to 1,143 s each on 16 vCPUs (AMD EPYC).", "LDA single point and bands in VASP, 2 runs (14 atoms): 101 to 156 s each on 32 vCPUs (AMD EPYC, Intel Xeon).", "LDA single points in VASP, 2 runs (14 atoms): 310 to 662 s each on 16 vCPUs (AMD EPYC).", "HSE06-D3(BJ) single point in VASP, 4 runs (14 atoms): 889 to 1,265 s each on 32 vCPUs (AMD EPYC, Intel Xeon).", "r²SCAN+rVV10 single points with spin in VASP, 2 runs (14 atoms): 1,051 to 1,243 s each on 16 vCPUs (AMD EPYC).", "r²SCAN+rVV10 single points of the layers, together and alone, in VASP, 2 runs (14 atoms): 449 to 789 s each on 16 vCPUs (AMD EPYC, Intel Xeon)."]}